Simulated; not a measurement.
{"formula": "ThAgPO", "space_group": "P4/nmm", "property": "relaxed structure and formation energy", "method": {"name": "r²SCAN", "program": "our DFT code", "known_error": "On compounds other than oxides and halides in our tests, it missed measured formation enthalpies by 0.06 eV per atom and volumes by 1.6% on average. Its competing phases and elements may have used any of our builds. Put on one zero, their energies agreed within 0.13 meV per atom in nine of ten, but about one magnetic run in fifty ended in another state."}, "notes": ["A learned potential took the relaxation's first steps, and DFT finished it. No distortion of lower symmetry was looked for, except any that an order of spins or orbitals brings, so the crystal may be unstable against one.", "The values with spin–orbit coupling rest on a further run, with no atom moved. All the others leave it out. In our tests on ThN and ThTe, the coupling raised the formation energy by 0.01 eV per atom in our DFT code, but by 0.06 and 0.03 in VASP.", "The hull is built from a list of measured and predicted phases of these elements, in the same method. Most of those were relaxed by a learned potential and then loosely by DFT, which in a few left the potential's cell as it was.", "In our tests the cohesive energies of 22 transition metals missed by 0.4 eV per atom on average, and a compound carries its elements' errors in proportion.", "In our tests the cohesive energies of Th to Cm missed by up to 1 eV per atom.", "The formation energy is relative to fcc Th, fcc Ag, black P (measured enthalpies usually start from red P or else from white P, which lies higher) and O₂ molecules.", "Our list of phases has no other structure of this formula, so none was compared.", "Thorium has no stable isotope, so this crystal is radioactive.", "r²SCAN puts Cu's and Ag's filled d levels too high, so such a compound's gap is typically 0.6 to 1.1 eV too narrow, and can close."], "caution": "Some of these results are doubtful; see the notes after them.", "structure": {"origin_choice": 2, "cell": {"a": 3.973, "c": 8.843}, "sites": [["Th", "2c", 0.25, 0.25, 0.3467], ["Ag", "2a", 0.75, 0.25, 0], ["P", "2c", 0.25, 0.25, 0.7989], ["O", "2b", 0.75, 0.25, 0.5]], "relaxed_in": "r²SCAN", "before_relaxation": {"source": "a calculated one from the Materials Project", "space_group": "P4/nmm", "origin_choice": 2, "cell": {"a": 3.993, "c": 8.811}, "sites": [["Th", "2c", 0.25, 0.25, 0.3461], ["Ag", "2a", 0.75, 0.25, 0], ["P", "2c", 0.25, 0.25, 0.7977], ["O", "2b", 0.75, 0.25, 0.5]]}}, "values": {"formation_energy_eV_per_atom": -2.067, "energy_above_hull_meV_per_atom": 0, "cohesive_energy_eV_per_atom": 5.83, "band_gap_eV": 0.17, "gap_is_direct": false, "least_direct_gap_eV": 0.48, "density_g_per_cm3": 9.2, "volume_Å3_per_atom": 17.45, "magnetic_order": "none", "formation_energy_with_spin_orbit_eV_per_atom": -2.065, "band_gap_with_spin_orbit_eV": 0.09, "least_direct_gap_with_spin_orbit_eV": 0.41, "dimensions_of_bonding": 3, "is_polar": false, "nearest_neighbours_Å": {"Th–O": 2.4, "Ag–P": 2.67}, "neighbours": {"Th": "4 O at 2.40 Å and 4 P at 3.09 Å [1 more P at 4.00 Å]", "Ag": "4 P at 2.67 Å and 4 Ag at 2.81 Å [AgP₄ tetrahedron, angles 96 to 116°]", "P": "4 Ag at 2.67 Å and 4 Th at 3.09 Å", "O": "4 Th at 2.40 Å"}, "shortest_distances_of_other_pairs_Å": {"Th–Ag": 3.65, "Th–Th": 3.9}, "lowest_mixture_of_other_formulas": [{"formula": "ThO2", "space_group": "Fm-3m", "share_of_atoms": 0.375, "formation_energy_eV_per_atom": -4.194, "structure_is_from": "the Materials Project"}, {"formula": "Th3P4", "space_group": "I-43d", "share_of_atoms": 0.292, "formation_energy_eV_per_atom": -1.63, "structure_is_from": "the Materials Project"}, {"formula": "Ag", "share_of_atoms": 0.227}, {"formula": "Ag3P11", "space_group": "Cm", "share_of_atoms": 0.106, "formation_energy_eV_per_atom": -0.06, "structure_is_from": "the Materials Project"}], "energy_above_that_mixture_meV_per_atom": -13}, "notes_on_the_results": {"notes": ["With a gap as narrow as this crystal's, r²SCAN can put the wrong valley lowest, as it does in Ge.", "Through its 4 P and 4 O, Th shares faces with 4 Th, edges with 4 Th and 4 Ag, and corners with 4 Th and 8 Ag. Through its 4 P, Ag shares edges with 4 Th and 4 Ag, and corners with 8 Th and 4 Ag (Ag–P–Ag 96°).", "The relaxed crystal is itself among the listed phases, one from the Materials Project, and the Materials Project or the COD lists a sample in its space group.", "No moments survive from a start with parallel spins.", "The band gap is indirect, from Γ to Z. The least direct gap lies at a point near k = (0, 0, 0.21). Here k is in the reciprocal axes of the conventional cell."]}, "run_times": {"relaxation_and_ground_state": ["Our DFT code, r²SCAN single point, 6 runs (8 atoms): from 6 s (100 k-points, light settings) to 9 s (512 k-points) on 4 vCPUs (AMD EPYC), summing to 44 s.", "Our DFT code, r²SCAN relaxation (8 atoms, 128 k-points, 6 steps): 8 s on 4 vCPUs (AMD EPYC).", "Our DFT code, r²SCAN single point with band energies, 5 runs (8 atoms, 192 k-points): from 8 s (bands at 14 k-points) to 16 s (bands at 105 k-points) on 4 vCPUs (AMD EPYC), summing to 52 s.", "Our DFT code, r²SCAN+SOC single point with band energies (8 atoms, 100 k-points, bands at 12 k-points): 15 s on 4 vCPUs (AMD EPYC).", "Together these used 7.9 vCPU-minutes."]}}